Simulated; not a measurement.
{"formula": "CdZn4Te4S", "space_group": "Imm2", "property": "point defect", "of": {"defect": "Te on S's site"}, "method": {"name": "HSE06 supercell at one k-point, with the atoms held where r²SCAN+rVV10 left them after a search in PBEsol, and corrected for its size", "program": "VASP 6.6.1, with our DFT code for the band gap and the permittivities, and pydefect 0.10.1 for the correction", "known_error": "This sort of defect wasn't checked systematically, but donors' levels deeper than 0.1 eV were 0.3 eV from measured ones on average, and anion vacancies' 0.5 eV."}, "notes": ["Charges from +2 to −2 were calculated, in a supercell of 50 atoms whose images lie 10.5 Å apart. There, at one mean-value k-point, away from Γ, VASP relaxed 15 defect structures with PBEsol, and then, with r²SCAN+rVV10, the best at each charge that the defect held. A relaxation stops, often at its first step in the second functional, once it is predicted to gain under 4 meV more in the first or 8 meV in the second, and that gain is counted. One that runs out of steps may have up to 50 meV left. The size correction (after Kumagai and Oba) uses a static permittivity of 10.2 to 10.3 by axis.", "An electron that might trap itself beside it wasn't sought. Only the nearest neighbours are listed, so longer bonds may be left out.", "The remaining notes are on the crystal's structure and ground state.", "The gap in r²SCAN+rVV10 is typically 20 to 30% too narrow, by our tests.", "With spin–orbit coupling a gap in r²SCAN+rVV10 is usually too narrow, so it needn't be nearer the real one than the gap without."], "values": {"host_band_gap_eV": 2.01, "stable_charges": [0], "transition_levels": []}, "structure": {"cell": {"a": 4.276, "b": 21.19, "c": 6.039}, "sites": [["Cd", "2a", 0, 0, 0], ["Zn", "4d", 0, 0.2031, 0.0543], ["Zn", "4d", 0, 0.4078, 0.0528], ["Te", "4d", 0, 0.1009, 0.3018], ["Te", "4d", 0, 0.3045, 0.3023], ["S", "2b", 0, 0.5, 0.2638]], "relaxed_in": "r²SCAN+rVV10", "starting_structure": "a calculated one, made by putting other elements into a structure from the Materials Project or the Crystallography Open Database and relaxing it with the learned potential PET-OMat"}, "ground_state": {"method": "r²SCAN+rVV10", "program": "our DFT code", "energy_above_hull_meV_per_atom": 28, "magnetic_order": "none"}, "notes_on_the_results": {"notes": ["VASP then ran HSE06 on one of the defect's structures and on the perfect cell, with the atoms held. Those are the states that were stable in r²SCAN or might become so, and the hybrid hasn't tested any other charge. The valence-band top is the perfect cell's highest level, moved by r²SCAN's step from its k-point to the true top, and the gap of 2.0 eV is HSE06's by our DFT code. These values leave out spin–orbit coupling, which narrows the ground state's gap by 0.20 eV.", "The defect is neutral at every Fermi level, with no level found in the gap. No positive state was found to be stable in the gap. No negative state was found to be stable in the gap.", "Counting from the valence-band top, the study from r²SCAN+rVV10's energies, in the same gap, has no level in the gap.", "At a charge of 0, it has 2 Zn at 2.58 Å and 2 Cd at 2.78 Å, where S had 2 Zn at 2.33 Å and 2 Cd at 2.57 Å."]}, "run_times": {"this_property": ["Our DFT code, r²SCAN single point (10 atoms, 36 k-points): 5 s on 4 vCPUs (AMD EPYC 9R45).", "Our DFT code, r²SCAN single point (10 atoms, 200 k-points): 8 s on 16 vCPUs (Intel Xeon).", "Our DFT code, r²SCAN single point with band energies, 3 runs (10 atoms): from 15 s (36 k-points, bands at 4 k-points) to 32 s (36 k-points, bands at 60 k-points) on 4 vCPUs (Intel Xeon), summing to 68 s.", "Our DFT code, HSE06 single point with band energies (10 atoms, 48 k-points, bands at 1 k-point): 57 s on 16 vCPUs (AMD EPYC).", "Our DFT code, r²SCAN DFPT Γ-point phonons, permittivity and Born charges with their ground state (10 atoms, 64 k-points, 432-point k-mesh for the density and further k-points of its own for the field's response): 7 s on one H100 GPU.", "pydefect, finite-size charge corrections, 12 runs: 2 to 3 s each on 4 vCPUs (AMD EPYC), summing to 31 s.", "Its runs, timed or not, include those on the perfect crystal, and the semilocal search for the defect's structures."]}}